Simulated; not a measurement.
{"step": "Ni(dmap)2* → Ni(CH3N(CH3)CH2C(CH3)O)(dmap)* + H*", "covered_by": "Al(CH3)*, 8 in the cell, or 4.9 a nm²", "abbreviations": {"dmap": "1-dimethylamino-2-propoxide, C5H12NO"}, "face": "NiAl(110)", "about": "Part of a network of reactions for the thermal atomic layer deposition of NiAl on itself. The slab was cut from the crystal at rev-vdW-DF2's lattice (a = 2.881 Å), and is 6.2 Å thick, with its lowest 50% of atoms held and Al and Ni outermost. In rev-vdW-DF2 it had the lowest surface energy of 8 endings of 5 low-index faces that aren't polar, each in its smallest cell, at chemical potentials midway between those of the film's equilibria with its two neighbouring solids. In rev-vdW-DF2's tests of this slab with Cl, CO and an adatom, a finer k-mesh than the energies' moved an energy of adsorption by up to 0.02 eV (1.2%), a wider cell (where the site was the same) by 0.01 eV (1.1%), and more held layers by 0.04 eV (2.9%), where the percentages are of those energies' mean size.", "method": "Plane-wave PAW DFT in our DFT code. rev-vdW-DF2 made the structures and vibrations, from starts that learned potentials proposed, and r²SCAN+rVV10, optB88-vdW and RPBE are single points on those structures. optB88-vdW is close kin to rev-vdW-DF2, so their agreement shows little. RPBE has no dispersion, so it binds large fragments too weakly, to the slab and to each other. A star marks what is adsorbed. Energies are electronic, with no zero-point energy unless they say so. PET-MAD ran with D3 dispersion. The slab is Al56Ni56, with its lowest 56 atoms held, in a cell of 1.64 nm² by 27.5 Å, with a dipole correction. Its k-mesh is 2×2 shifted for structures and 3×3 for energies, which are extrapolated from a Gaussian smearing of 0.2 eV. Each energy had a search for lower electronic states. rev-vdW-DF2's also tested for a magnet, and the other methods have spin only where it found one. In a bond or a structure the slab's atoms are marked (s) and the layer's (l), and z is from the slab's highest atom under the layer alone. Atoms count as bonded within 1.22 times the sum of their covalent radii plus 0.1 Å, and hollows of different stacking aren't told apart. Wavenumbers are with the slab held still, so by the reduced mass the stretch of a bond to one of its atoms is too low, by up to about half where that atom is much the lighter. The layer is held still too, so the stretch of a heavy atom's bond to one of its light atoms can be several times too low. The layer's copies are spectators, and whatever the equation names is added to them. Every structure has that same count, which stay whole on the slab but are arranged anew, and its energy is taken against the layer alone, as its own search arranged it, which needn't be the lowest way. What is added can squeeze the spectators into the rest of a small cell, which can cost more than on a wide face at this coverage. Only a metal atom that is added, bare or in a complex, may bond to spectators, and not if one of its ligands is their like. Any other bond to one counts as another species, and so as another step. Whether such a layer would form, or last at a process's temperature, isn't tested here. Each reactant and product is at its lowest found, in a cell of its own with the whole layer. But Ni(dmap)2* was sought by landing the free molecule, so a lower form may lie behind a barrier. A path may pass through such a form, and the values still count from the given one.", "the_layer_alone_in_rev-vdW-DF2": {"copies_by_their_bonds": {"Al to 2 Al and 2 Ni": 8}}, "search": "The learned potential PET-MAD began 18 scans and 40 guesses with the bonds half made, tried tops in 112 further arrangements of the spectators, and refined the lowest. A further search put DFT's top on the clean face among the spectators. DFT tried only the lowest few paths, and a lower one may exist. Moves between sites, of the spectators too, are taken to be faster than the step.", "known_errors": ["Against 15 barriers of small molecules on Ru, Rh, Ir and NiAl, derived from measurements (three are those of functionals that match molecular beams, one of them RPBE), the mean absolute error was 0.41 eV (46% of the mean size) in rev-vdW-DF2, 0.50 (55%) in r²SCAN+rVV10, 0.35 (39%) in optB88-vdW and 0.16 (18%) in RPBE. On average rev-vdW-DF2 put the 7 from the gas 0.56 eV (77%) too low, the 5 splittings on the surface 0.29 eV (31%) too low and the 3 recombinations 0.28 eV (22%) too high. In rev-vdW-DF2, 29 differences between them of over 0.2 eV (0.87 on average) were 58% off, and 86% had the right sign. So rev-vdW-DF2 missed our pass mark (0.2 eV and 25%, with differences under 50% off and 85% right in sign). RPBE met it. Trends between faces are barely tested. No measured case had a halogen, a precursor or a large ligand, or was on Mo or a silicide.", "In all 26 whole reactions that were checked against tabulated enthalpies (of metal halides, carbonyls and RuO₄), all four methods put the way from the gaseous precursor to the film too far uphill, by a mean 1.6 to 1.9 eV a molecule (47% to 57% of the mean size). Their spread doesn't show this error, and how it's shared among the steps is unknown.", "That check is of clean faces. Among spectators only two values were checked, water's binding among O on Ru and CO's barrier to burning among O on Rh (with 0.44 of a layer, against the measured 0.5), and the mean absolute error was 0.18 eV (20% of the mean size) in rev-vdW-DF2, 0.33 (37%) in r²SCAN+rVV10, 0.18 (21%) in optB88-vdW and 0.27 (30%) in RPBE. These are too few for a pass.", "A lower arrangement may exist. A fragment that is no step's reactant has seldom had such a start.", "Of 161 random states and tops on covered faces, a search twice as long from another seed found one lower by over 0.1 eV for 29 (18%), by 1.12 eV at most, and only a higher one for 25. It found one for 1 of the 2 that had none.", "In 14 random cases with no spin in the narrower cells, VASP's r²SCAN+rVV10 gave the saddles' heights over their two ends within 0.008 eV of this program's on average (1.0% of their mean size), and 0.04 eV at worst."], "outcome": "The top is a saddle that was converged on DFT's forces, with a negative curvature along its mode. DFT relaxations from its two sides gave the structures before and after it. Those could stop at 0.05 eV/Å, so either may be a shelf and no true minimum.", "top_above_the_reactants_eV": {"covered": {"rev-vdW-DF2": 1.19, "r²SCAN+rVV10": 1.16, "optB88-vdW": 1.3, "RPBE": 0.94, "range": "0.36 eV, 31% of their mean size (0.14 eV without RPBE)"}, "clean": {"rev-vdW-DF2": 1.31, "r²SCAN+rVV10": 1.27, "optB88-vdW": 1.44, "RPBE": 1.71}}, "top_above_the_free_molecule_eV": {"covered": {"rev-vdW-DF2": 0.07, "r²SCAN+rVV10": -0.14, "optB88-vdW": -0.18, "RPBE": 2.83, "range": "3.01 eV, 374% of their mean size (0.25 eV without RPBE)", "signs": "differ"}, "clean": {"rev-vdW-DF2": -0.71, "r²SCAN+rVV10": -1.22, "optB88-vdW": -0.9, "RPBE": 1.42}}, "top_above_the_products_eV": {"covered": {"rev-vdW-DF2": 0.78, "r²SCAN+rVV10": 0.86, "optB88-vdW": 0.69, "RPBE": -1.08, "range": "1.94 eV, 228% of their mean size (0.17 eV without RPBE)"}, "clean": {"rev-vdW-DF2": 1.91, "r²SCAN+rVV10": 1.69, "optB88-vdW": 1.84, "RPBE": 1.56}}, "reaction_energy_eV": {"covered": {"rev-vdW-DF2": 0.4, "r²SCAN+rVV10": 0.3, "optB88-vdW": 0.61, "RPBE": 2.02, "range": "1.72 eV, 207% of their mean size (0.31 eV without RPBE)", "signs": "agree"}, "clean": {"rev-vdW-DF2": -0.59, "r²SCAN+rVV10": -0.41, "optB88-vdW": -0.4, "RPBE": 0.15}}, "rise_of_the_top_from_the_clean_face_eV": {"rev-vdW-DF2": 0.78, "r²SCAN+rVV10": 1.08, "optB88-vdW": 0.71, "RPBE": 1.41, "range": "0.70 eV, 70% of their mean size (0.37 eV without RPBE)", "signs": "agree"}, "rates": {"about": "By transition-state theory, at kT/h over the highest in free energy of the top and the two sides, with no tunnelling, diffusion or count of equivalent paths. Where two fragments meet, a constant is per site, and is to be multiplied by both coverages. The adsorbate's atoms vibrate harmonically on a rigid slab, with imaginary modes and those under 50 cm⁻¹ raised to that, which understates the entropy of what is loosely bound. They leave out the layer's own vibrations and the entropy of its arrangements.", "°C": [200, 300, 400], "forward": {"rev-vdW-DF2_zero_point_change_to_the_top_eV": -0.2, "rev-vdW-DF2_prefactor_over_the_top_at_300_°C_per_s": "3.4e+13", "log10_rate_constant_per_s": {"rev-vdW-DF2": [2.9, 4.9, 6.2], "r²SCAN+rVV10": [3.2, 5.1, 6.5], "optB88-vdW": [1.7, 3.9, 5.4], "RPBE": [-8.6, -5.1, -2.5], "range": [11.8, 10.2, 9.0], "range_without_RPBE": [1.5, 1.2, 1.1]}}, "backward": {"rev-vdW-DF2_zero_point_change_to_the_top_eV": -0.04, "rev-vdW-DF2_prefactor_over_the_top_at_300_°C_per_s": "1.9e+15", "log10_rate_constant_per_s": {"rev-vdW-DF2": [7.3, 8.8, 9.8], "r²SCAN+rVV10": [6.5, 8.1, 9.2], "optB88-vdW": [8.3, 9.6, 10.5], "RPBE": [13.0, 13.1, 13.1], "range": [6.5, 5.0, 3.9], "range_without_RPBE": [1.8, 1.5, 1.3]}}, "from_the_gas": {"about": "Of an ideal gas that is trapped at every collision, and then either leaves or takes this step, on 15 sites a nm². It assumes a free way to where the path begins, which may be a ready hole in the layer, so the real chance may be orders of magnitude lower.", "collisions_per_site_and_s_at_10_Pa": [5000.0, 4500.0, 4200.0], "log10_chance_per_collision_if_the_way_in_is_free": {"rev-vdW-DF2": [-5.0, -4.9, -4.8], "r²SCAN+rVV10": [-2.7, -3.0, -3.2], "optB88-vdW": [-2.3, -2.6, -2.9], "RPBE": [-48.6, -41.3, -36.1], "range": [46.3, 38.7, 33.2], "range_without_RPBE": [2.7, 2.3, 1.9]}}}, "in_rev-vdW-DF2": {"apart": {"Ni(dmap)2*": "O to 1 Al", "Ni(CH3N(CH3)CH2C(CH3)O)(dmap)*": "Ni to 1 Al and 2 Ni; O to 1 Al (×2); C to 1 Ni; N to 1 Al; Ni to a spectator's Al", "H*": "H to 1 Al and 2 Ni"}, "along_the_path": {"before": {"eV_against_the_top_on_the_structures_mesh": -0.66, "parting_C6–H7_Å": 1.12, "bonded": "no bond to the slab"}, "top": {"eV_against_the_top_on_the_structures_mesh": 0.0, "parting_C6–H7_Å": 2.05, "bonded": "H to 1 Ni"}, "after": {"eV_against_the_top_on_the_structures_mesh": -0.06, "parting_C6–H7_Å": 2.68, "bonded": "H to 1 Al and 1 Ni"}}, "at_the_top": {"bonds_to_the_slab_Å": {"H7–Ni(s)": [1.55]}, "own_bonds_Å": {"C2–C6": 1.49, "Ni1–O8": 1.86, "C6–O8": 1.28, "C6–C9": 1.5, "Ni1–N12": 1.93, "C9–N12": 1.5, "N12–C13": 1.48, "N12–C17": 1.48, "C21–C25": 1.52, "Ni1–O27": 1.81, "C25–O27": 1.41, "C25–C28": 1.52, "Ni1–N31": 1.92, "C28–N31": 1.5, "N31–C32": 1.48, "N31–C36": 1.48}, "bader_charge_e": 0.24, "bader_charges_e": {"Ni1": 0.89, "C2": 0.02, "C6": 0.74, "O8": -1.08, "C9": 0.25, "N12": -0.91, "C13": 0.29, "C17": 0.29, "C21": 0.02, "C25": 0.54, "O27": -1.0, "C28": 0.27, "N31": -0.91, "C32": 0.29, "C36": 0.27}, "work_function_eV": {"the_layer_alone": 4.13, "with_it": 3.39}, "wavenumbers_cm-1": "129i 41 42 48 59 76 77 85 100 112 139 158 175 193 204 220 229 235 252 263 267 284 292 297 309 315 333 370 376 389 410 418 435 484 496 512 523 529 544 630 675 818 822 836 855 903 908 926 960 965 972 988 999 1003 1058 1070 1078 1083 1117 1124 1162 1165 1173 1202 1223 1230 1251 1259 1288 1304 1316 1340 1350 1353 1375 1377 1382 1389 1401 1411 1412 1418 1420 1423 1427 1428 1432 1435 1442 1446 1447 1450 1455 1524 2793 2807 2885 2910 2918 2924 2935 2943 2945 2951 2980 2983 3009 3009 3014 3019 3026 3034 3046 3047 3051 3057 3065", "to_the_nearest_spectators_Å": ["H15–H(l) 2.04", "H10–H(l) 2.16", "H24–H(l) 2.36"], "structure_Å": "Ni1 0.00 0.00 4.51; C2 -3.55 1.46 3.36; H3 -3.76 2.37 2.76; H4 -3.85 1.66 4.41; H5 -4.18 0.64 2.98; C6 -2.11 1.13 3.31; H7 -2.18 0.81 1.29; O8 -1.70 -0.01 3.76; C9 -1.05 2.18 3.24; H10 -1.46 3.21 3.32; H11 -0.52 2.13 2.27; N12 -0.06 1.92 4.33; C13 1.24 2.51 3.97; H14 1.95 2.33 4.78; H15 1.11 3.59 3.80; H16 1.61 2.04 3.05; C17 -0.53 2.48 5.62; H18 -1.52 2.07 5.86; H19 0.18 2.19 6.40; H20 -0.60 3.58 5.55; C21 3.30 -1.13 6.52; H22 3.57 -2.07 7.02; H23 3.51 -0.30 7.21; H24 3.94 -1.00 5.63; C25 1.83 -1.11 6.12; H26 1.22 -1.23 7.04; O27 1.53 0.11 5.47; C28 1.46 -2.21 5.14; H29 2.13 -2.16 4.27; H30 1.49 -3.24 5.57; N31 0.08 -1.91 4.65; C32 -0.95 -2.39 5.61; H33 -0.77 -1.95 6.59; H34 -0.90 -3.49 5.69; H35 -1.94 -2.10 5.24; C36 -0.15 -2.52 3.32; H37 -1.17 -2.29 2.98; H38 -0.02 -3.61 3.37; H39 0.56 -2.10 2.60; Ni(s) -2.58 0.99 -0.20; H(l) 2.03 5.40 4.04; H(l) -1.35 5.27 3.97; H(l) 4.43 -2.69 4.06"}}, "notes": ["Some of the clean face's values are from a cell of another width.", "Where a top lies below the reactants or the products, the barrier is only the rise to the higher of those.", "In RPBE the reactant lies above the free molecule at this structure, so barriers and rates from that state mean little there."], "doubts": ["The barrier to getting through the layer from the gas has no estimate here, and may be what limits this step.", "Some of these results are doubtful; see the notes after them."], "notes_on_the_results": {"doubts": ["In rev-vdW-DF2 1 of 5 starts of Ni(dmap)2* didn't stay as they were. The lowest of those bonded to a spectator, or changed or pushed off one, 0.38 eV below the given state, which may be short-lived."]}, "run_times": ["a search for a fragment's layers with the learned potential PET-MAD (212 atoms): 3,991 s on 16 vCPUs (AMD EPYC).", "anneals by molecular dynamics, and relaxations with a learned potential, and not DFT (152 atoms): 133 s on one shared H100.", "relaxations with a learned potential, and not DFT (152 atoms): 2 s on one shared H100.", "rev-vdW-DF2 relaxation of a slab in our DFT code, 4 runs (152 atoms): 298 to 1,719 s each on 16 vCPUs (AMD EPYC, Intel Xeon).", "rev-vdW-DF2 single point on a slab in our DFT code, with a search for lower electronic states, 4 runs (152 to 191 atoms): 59 to 816 s each on 16 vCPUs (AMD EPYC, Intel Xeon).", "a search for a fragment's poses with the learned potential PET-MAD (151 atoms): 1,405 s on 16 vCPUs (AMD EPYC).", "a search for a step's saddles with the learned potential PET-MAD, 3 runs (151 to 191 atoms): 1,773 to 3,403 s each on 16 vCPUs (AMD EPYC, Intel Xeon).", "a search for a fragment's poses among spectators with the learned potential PET-MAD (191 atoms): 900 s on 16 vCPUs (Intel Xeon).", "rev-vdW-DF2 search for a saddle and its ends in our DFT code, with the learned potential PET-MAD choosing the steps, 3 runs (191 atoms): 1,616 to 3,494 s each on 16 vCPUs (AMD EPYC, Intel Xeon).", "r²SCAN+rVV10 single point on a slab in our DFT code, with a search for lower electronic states, 2 runs (152 to 191 atoms): 331 to 956 s each on 16 vCPUs (AMD EPYC, Intel Xeon).", "optB88-vdW single point on a slab in our DFT code, with a search for lower electronic states, 2 runs (152 to 191 atoms): 196 s each on 16 vCPUs (AMD EPYC, Intel Xeon).", "RPBE single point on a slab in our DFT code, with a search for lower electronic states, 2 runs (152 to 191 atoms): 79 to 147 s each on 16 vCPUs (AMD EPYC, Intel Xeon).", "rev-vdW-DF2 force constants of an adsorbate by finite differences in our DFT code, 7 runs (191 atoms): 1,328 to 3,016 s each on 16 vCPUs (AMD EPYC, Intel Xeon)."]}